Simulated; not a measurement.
{"formula": "Ca2RuGe2", "space_group": "C2/m", "property": "plasma frequency and Fermi velocity", "method": {"name": "r²SCAN", "program": "The DFT code and BoltzTraP2 26.3.1", "known_error": "In our tests on 28 metals, its plasma frequencies missed the measured ones by 13% in the median and were mostly too high, most of all in the magnets Fe and FeSn, at 1.7 and 2.6 times the measured."}, "notes": ["BoltzTraP2 interpolated the bands from 850 irreducible k-points. The sums over the Fermi surface are at 300 K, without spin–orbit coupling. The plasma frequency is Drude's, unscreened. All electrons are taken to have one mean free path λ, which isn't calculated. Correlations that make electrons heavier are left out."], "structure": {"cell": {"a": 10.951, "b": 4.363, "c": 10.472, "beta": 120.05}, "sites": [["Ca", "4i", 0.0076, 0, 0.1743], ["Ca", "4i", 0.1841, 0, 0.6043], ["Ru", "4i", 0.2754, 0, 0.1227], ["Ge", "4i", 0.3405, 0, 0.9309], ["Ge", "4i", 0.4979, 0, 0.3734]], "relaxed_in": "r²SCAN", "starting_structure": "a calculated one from the Open Quantum Materials Database"}, "values": {"plasma_frequency_eV": 2.6, "rms_fermi_velocity_1e5_m_per_s": 3.22, "resistivity_times_mean_free_path_1e-16_ohm_m2": 25.1, "lowest_plasma_frequency_eV": 1.97, "highest_plasma_frequency_eV": 3.23, "resistivity_times_mean_free_path_along_best_axis_1e-16_ohm_m2": 17.2, "resistivity_times_mean_free_path_along_worst_axis_1e-16_ohm_m2": 40.0}, "ground_state": {"method": "r²SCAN", "program": "dft", "energy_above_hull_meV_per_atom": 36, "magnetic_order": "none"}, "notes_on_the_results": {"notes": ["The plasma frequency is 3.23 eV along b, 2.43 along [101] and 1.97 at 2° from [10−1], with a root mean square of 2.60. On their own k-mesh, these sums have 0.54 states per eV and atom at the Fermi level.", "The resistivity times λ is 17.2 × 10⁻¹⁶ Ω m² along b, 27.5 at 10° from the normal to the bc plane and 40.0 at 10° from c, with a harmonic mean of 25.1."]}, "run_times": {"this_property": ["r²SCAN single point with band energies, 5 runs (10 atoms, 225 k-points): from 12 s (bands at 248 k-points) to 31 s (bands at 850 k-points) on 16 vCPUs (AMD EPYC), summing to 1.7 min.", "BoltzTraP2, band interpolation and Boltzmann transport, 3 runs (10 atoms, 6 bands): from 3 s (124 irreducible k-points) to 6 s (850 irreducible k-points) on 4 vCPUs (AMD EPYC), summing to 12 s.", "Together these used 28 vCPU-minutes."]}}